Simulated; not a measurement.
{"formula": "Ca3ZnGe5O14", "space_group": "P321", "property": "piezoelectric response", "method": {"name": "r²SCAN, from the Berry phases and stresses of strained cells, the Born charges and the vibrations at Γ, at 0 K", "program": "dft", "known_error": "In our tests of r²SCAN on three crystals like wurtzite, d₃₃ was 2 to 20% from the measured one, and a soft crystal's coefficients, or those whose electrons' and atoms' parts largely cancel, can be much further off."}, "notes": ["The coefficients are the independent ones of one domain, in Voigt's notation, with x along a and y in the plane of a and b. e is for a held strain, and d for a free crystal. Both change sign in the inverted crystal.", "The remaining notes are on the crystal's structure and ground state.", "The gap in r²SCAN is typically 20 to 30% too narrow, by our tests."], "structure": {"cell": {"a": 8.013, "c": 5.071}, "sites": [["Ca", "3e", 0.4138, 0, 0], ["Zn", "1a", 0, 0, 0], ["Ge", "2d", "1/3", "2/3", 0.5229], ["Ge", "3f", 0.7598, 0, 0.5], ["O", "2d", "1/3", "2/3", 0.1864], ["O", "6g", 0.0845, 0.2318, 0.258], ["O", "6g", 0.1434, 0.6797, 0.6848]], "relaxed_in": "r²SCAN", "starting_structure": "a calculated one from the Alexandria database"}, "values": {"largest_longitudinal_e_C_per_m2": 0.11, "largest_longitudinal_d_pC_per_N": 2.4, "largest_shear_d_pC_per_N": 5.6, "size_of_hydrostatic_d_pC_per_N": 0.0, "largest_longitudinal_g_mV_m_per_N": 13.3, "largest_thickness_coupling_k2_percent": 0.0, "largest_shear_thickness_coupling_k2_percent": 0.4, "largest_clamped_film_e31f_C_per_m2": 0.26, "largest_harvesting_figure_GPa": 0.37, "e_C_per_m2": {"e11": -0.11, "e14": 0.13}, "d_pC_per_N": {"d11": -2.4, "d14": 4.2}, "elastic_constants_GPa": {"C11": 136, "C12": 79.2, "C13": 75.9, "C33": 220, "C44": 38.7, "C14": 7.0}}, "ground_state": {"method": "r²SCAN", "program": "dft", "energy_above_hull_meV_per_atom": 25, "magnetic_order": "none"}, "notes_on_the_results": {"notes": ["The longitudinal e is largest in size along a, at −0.11 C/m². Of that, +0.17 comes from the electrons with the atoms held, and −0.28 from the atoms' shifts, to which the vibration at 112 cm⁻¹ (58% O, 27% Ge and 15% Ca, by kinetic energy) gives −0.85.", "A plate's most nearly longitudinal thickness vibration has a coupling k² of under 0.1%, however the plate is cut. A shear thickness vibration's k² is up to 0.4%, with the normal along (x, y, z) = (0.00, −0.89, 0.46). Its motion is along (x, y, z) = (1.00, 0.00, 0.00), with an e of 0.14 C/m² in size and a stiffness at zero field of 24.9 GPa. The static permittivity along that normal is 19.1.", "In a film that its substrate holds in the plane, the transverse coefficient e₃₁,f, which is the charge on its faces for a stretch in the plane, is up to 0.26 C/m² in size, with the film's normal along a. With that normal, e₃₁,f is +0.26 C/m² for a stretch along (x, y, z) = (0.00, 0.83, 0.56), against −0.03 for one across that. Of the +0.26, −0.22 comes from the electrons with the atoms held, and +0.48 from the atoms' shifts, to which the vibration at 112 cm⁻¹ (58% O, 27% Ge and 15% Ca, by kinetic energy) gives +1.32. The harvesting figure e₃₁,f²/ε is up to 0.37 GPa, with the normal along a, where the film's relative permittivity is 20.3.", "In size, the largest longitudinal d is 2.4 pC/N, along a. The largest voltage coefficient g of a plate with electrodes on its faces, which is d over the free crystal's permittivity, both along its normal, is 13.3 mV m/N, along a. The largest shear coefficient of any cut is 5.6 pC/N in size, with the field along (x, y, z) = (0.00, −0.94, 0.35), and the shear in a plane that contains the field. The crystal isn't polar, so an equal pressure on all sides gives no polarisation."]}, "run_times": {"this_property": ["r²SCAN DFPT Γ-point phonons, permittivity and Born charges with their ground state (23 atoms, 36 k-points, further k-points of its own for the field's response): 62 s on 16 vCPUs (AMD EPYC).", "r²SCAN single point with Berry-phase polarisation, 5 runs (23 atoms, 45 k-points): 20 to 28 s each on 4 vCPUs (AMD EPYC), summing to 2.1 min.", "Together these used 25 vCPU-minutes."]}}